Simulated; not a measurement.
{"material": "amorphous Zr₃₆Hf₂₆La₂₆Mg₁₂ oxide", "nominal_atomic_percent": {"Hf": 9.45, "La": 9.45, "Mg": 4.36, "O": 63.64, "Zr": 13.09}, "how_its_cells_were_made": "The learned potential PET-MAD-S 1.6 cooled 6 melts of about 100 atoms (starting temperature 4100 to 4500 K) at 90 to 300 K/ps, with its pressure corrected to DFT's, to 45% of their starting temperature, and then to 300 K in a few ps. VASP, in r²SCAN+rVV10 without spin, then relaxed each glass's atoms and volume at 0 K. Springs kept the hot anions from pairing. So fast a quench leaves more disorder than a real glass has, and the composition may really crystallise or unmix.", "cell": "Number 1 of 6. One cell's values scatter about the glass's.", "atoms_in_the_cell": {"Hf": 9, "La": 10, "Mg": 4, "O": 63, "Zr": 13}, "structure": {"method": "A learned potential's quench, last relaxed in r²SCAN+rVV10 by our DFT code.", "cubic_cell_side_angstrom": 11.033, "positions_angstrom": {"Hf": [[4.86, 1.29, 3.0], [7.81, 0.13, 4.03], [4.42, 6.83, 6.29], [7.51, 7.83, 4.51], [9.94, 10.66, 9.72], [10.2, 7.07, 6.03], [8.91, 10.51, 6.93], [6.98, 4.07, 10.95], [9.55, 2.95, 9.13]], "La": [[1.99, 4.21, 6.09], [1.56, 8.85, 7.65], [1.24, 4.57, 10.81], [5.04, 9.0, 2.4], [2.03, 8.97, 3.85], [6.34, 1.72, 8.29], [6.83, 8.43, 9.54], [4.1, 5.54, 2.92], [10.77, 5.59, 2.93], [4.78, 10.48, 6.08]], "Mg": [[1.81, 0.26, 0.98], [7.18, 0.84, 0.7], [1.73, 1.92, 9.0], [7.44, 6.55, 1.34]], "O": [[2.92, 9.75, 1.1], [6.49, 6.8, 5.93], [0.89, 7.83, 5.44], [10.31, 2.8, 7.23], [6.17, 5.87, 0.02], [8.87, 5.61, 6.68], [0.06, 2.08, 10.13], [0.44, 8.59, 2.06], [4.04, 5.06, 5.26], [10.93, 10.83, 7.77], [4.01, 10.75, 3.81], [5.48, 6.75, 8.33], [5.45, 1.03, 10.58], [5.44, 9.15, 0.13], [7.68, 3.84, 8.98], [8.62, 1.43, 2.5], [8.69, 9.56, 3.08], [0.21, 3.55, 1.68], [8.78, 9.36, 8.64], [6.32, 0.06, 2.3], [1.81, 10.52, 5.69], [10.86, 7.23, 7.96], [5.31, 4.39, 7.41], [0.3, 6.55, 0.36], [2.75, 0.91, 10.28], [2.99, 5.94, 7.56], [8.86, 8.69, 5.99], [10.99, 5.21, 5.45], [5.27, 3.67, 9.94], [8.12, 6.55, 9.03], [3.36, 1.44, 1.71], [2.89, 6.31, 10.4], [6.54, 7.27, 2.84], [10.92, 8.87, 10.2], [6.07, 2.84, 1.41], [2.83, 3.53, 9.47], [0.83, 1.19, 2.41], [6.21, 4.5, 3.82], [3.7, 8.61, 6.85], [9.29, 3.79, 3.82], [4.89, 1.79, 6.54], [9.61, 0.45, 5.24], [8.16, 4.75, 1.51], [6.52, 1.87, 4.18], [10.82, 10.98, 0.58], [2.7, 8.98, 9.67], [5.29, 10.33, 8.53], [0.92, 2.52, 4.7], [8.42, 10.43, 0.06], [6.49, 9.58, 4.49], [8.75, 7.67, 0.46], [3.84, 2.78, 4.02], [7.19, 0.16, 6.32], [8.7, 1.02, 8.58], [1.88, 2.03, 7.14], [10.26, 4.82, 9.56], [3.09, 3.88, 1.26], [7.42, 3.55, 6.26], [4.05, 7.62, 4.41], [9.24, 6.86, 4.12], [8.55, 2.43, 11.01], [2.94, 7.33, 1.97], [1.86, 4.8, 3.52]], "Zr": [[7.11, 5.44, 7.62], [9.69, 9.24, 1.38], [4.14, 10.32, 10.2], [1.93, 8.0, 0.38], [4.0, 2.51, 11.02], [9.98, 6.94, 9.78], [9.41, 3.88, 5.8], [4.14, 5.38, 9.16], [7.53, 3.39, 2.94], [1.98, 2.82, 2.92], [10.24, 1.82, 1.31], [0.62, 1.01, 6.02], [5.42, 3.46, 5.51]]}}, "density": {"method": "The volume that VASP's r²SCAN+rVV10 gave after the learned potential's quench.", "known_error": "It was 4% from the measured density (root mean square) in 45 oxide glasses and dense films.", "g_per_cm3": 6.54}, "thermal_conductivity": {"method": "Calculated by the harmonic theory of Allen and Feldman, in r²SCAN+rVV10 without spin, by our plane-wave PAW DFT code. That relaxed the cell's atoms again at its volume, to 0.003 eV/Å, and found its force constants by perturbation theory, at 500 eV and Γ. They were interpolated to 4×4×4 wavevectors, with the long-ranged forces of the Born charges. A mode's diffusivity sums its couplings to the others by the heat flux, and we gave that sum's delta function a Gaussian's standard deviation of 1.1 meV, which is four spacings of the lower half of the modes. The modes have Bose–Einstein statistics, and the structure is frozen at every temperature. Anharmonicity, the long free paths of sound waves, any electrons' heat and a film's interfaces are left out.", "known_error": "It usually reads low, and it failed its check on films. For about 55 bulk oxide glasses at room temperature, it gave a median 0.8 of the measured value, and 0.65 to 1.1 for eight in ten. About a quarter of those were measured as diffusivities, which we multiplied by our own heat capacities. For 19 oxide and nitride films the median was 0.8 too, but that range was 0.5 to 1.6, and it predicted the changes between one laboratory's films no better than assuming none. In–Zn and In–Ga–Zn oxides read 0.45 to 0.75, and no oxide of Hf or Zr could be checked. Other temperatures are nearly unchecked, and the cold values can be much lower still, as Si₃N₄'s was at 100 K.", "at_300_k_w_per_m_k": 0.842, "along_x_y_and_z_at_300_k_w_per_m_k": [0.826, 0.814, 0.885], "by_temperature_w_per_m_k": {"100 K": 0.425, "150 K": 0.588, "200 K": 0.705, "250 K": 0.786, "300 K": 0.842, "400 K": 0.91, "500 K": 0.948, "600 K": 0.97}}, "dielectric_response": {"method": "Perturbation theory in r²SCAN+rVV10 by our DFT code, on a shifted 2×2×2 mesh, with the ions' part from the harmonic modes at Γ. One soft mode can dominate that part in a cell.", "known_error": "These weren't themselves checked against measurements. In 356 oxide cells both constants were a median 2% above those of a method in VASP, whose static constant erred by about 25% against measured oxides. That one was 1.6 to 1.8 times too high for five of nine films with much La or Zr, and only 0.4 to 0.6 of the four highest measured constants, those of Nb₂O₅, SrTa₂O₆, LaLuO₃ and a bismuth borate.", "electronic_dielectric_constant": 4.3, "static_dielectric_constant": 23.7, "mean_born_charges_e": {"Hf": 4.86, "La": 4.27, "Mg": 2.09, "O": -2.53, "Zr": 4.96}}, "notes_on_the_results": {"remarks": ["1 of the 6 melts showed Bragg peaks at first, and ended amorphous only when cooled again, faster."]}, "run_times": ["r²SCAN+rVV10 relaxation, perturbation theory with a field and Allen–Feldman sums in our DFT code (99 atoms): 752 s on 16 vCPUs (AMD EPYC)."]}